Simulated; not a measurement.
{"formula": "SrCu(CO3)2", "space_group": "P-1", "property": "electric field gradients and quadrupole couplings", "method": {"name": "r²SCAN+U (U = 3 eV on Cu)", "program": "dft", "known_error": "In our tests on 74 crystals, none a known magnet or with a U, 83 quadrupole couplings lay typically 10% from the measured ones, but small ones can be far off, and in four salts with nearly degenerate d orbitals Fe's Mössbauer splittings were mostly 1.6 to 3 times too large."}, "notes": ["The gradients are for atoms at rest. Vzz is the tensor's principal value of largest size. A coupling is the size of eQVzz/h, for the isotope's tabulated quadrupole moment Q (Stone, IAEA, INDC(NDS)-0833, 2021). A site's number counts its element's sites in the structure's order.", "The gradients are those of the magnetic state, whose order, uneven filling of the orbitals or slight distortion can give a site a gradient or an asymmetry that the structure's symmetry forbids. Where it makes a site's atoms differ, the largest is given. An NQR line leaves out the hyperfine field of that order, which would split it.", "The remaining notes are on the crystal's structure and ground state.", "In our tests on ten oxides and oxychlorides of divalent Cu, the gap in r²SCAN with a U missed measured ones by 0.4 eV on average, and was from 1.0 too narrow to 0.4 too wide.", "r²SCAN+U can choose the wrong magnetic order, or give one to a crystal that really has none.", "With a U, an order of the d orbitals can distort a crystal far more than it really does."], "caution": "Some of these results are doubtful; see the notes after them.", "values": {"sites": {"Sr": {"Vzz_1e21_V_per_m2": 4.41, "asymmetry": 0.76, "isotope": "87Sr", "quadrupole_coupling_size_MHz": 32.6, "highest_NQR_line_MHz": 5.16}, "Cu": {"Vzz_1e21_V_per_m2": -15.9, "asymmetry": 0.04, "Vzz_axis": "at 86° to its shortest bond (to O)", "isotope": "63Cu", "quadrupole_coupling_size_MHz": 84.8, "highest_NQR_line_MHz": 42.4}, "C": {"Vzz_1e21_V_per_m2": 2.94, "asymmetry": 0.28}, "O1": {"Vzz_1e21_V_per_m2": 12.4, "asymmetry": 0.82, "isotope": "17O", "quadrupole_coupling_size_MHz": 7.65, "highest_NQR_line_MHz": 2.08}, "O2": {"Vzz_1e21_V_per_m2": 12.9, "asymmetry": 0.93, "isotope": "17O", "quadrupole_coupling_size_MHz": 7.99, "highest_NQR_line_MHz": 2.14}, "O3": {"Vzz_1e21_V_per_m2": -12.3, "asymmetry": 0.84, "isotope": "17O", "quadrupole_coupling_size_MHz": 7.62, "highest_NQR_line_MHz": 2.07}}}, "structure": {"cell": {"a": 4.642, "b": 5.101, "c": 6.046, "alpha": 69.62, "beta": 71.76, "gamma": 63.19}, "sites": [["Sr", "1a", 0, 0, 0], ["Cu", "1h", 0.5, 0.5, 0.5], ["C", "2i", 0.1969, 0.2855, 0.2771], ["O", "2i", 0.1006, 0.6706, 0.7264], ["O", "2i", 0.2427, 0.5089, 0.2951], ["O", "2i", 0.4283, 0.0382, 0.2462]], "relaxed_in": "r²SCAN+U (U = 3 eV on Cu)", "starting_structure": "a calculated one from the Alexandria database"}, "ground_state": {"method": "r²SCAN+U", "program": "dft", "energy_above_hull_meV_per_atom": 21, "magnetic_order": "ferromagnetic", "kind_of_order_is_decided_in_this_method": false}, "notes_on_the_results": {"notes": ["By Löwdin's projections, Cu's d orbitals hold 9.24 electrons, and dxy + dx²−y² − (dxz + dyz)/2 − dz² is −0.69, with z along the axis of Vzz. These counts move charge from anions to cations, so they compare only between sites with like neighbours, and to about 0.03 electron. A positive imbalance makes Vzz more positive, but uneven p orbitals, which aren't counted, often outweigh it.", "Where the asymmetry is near 1, Vzz's sign and axis say little.", "The remaining notes are on the crystal's structure and ground state.", "The crystal's relaxation began in space group R-3 with 10 atoms in the primitive cell, and didn't keep that symmetry.", "The magnetic order is undecided, since the lowest states are too close to rank with confidence.", "The gap depends on the order: in r²SCAN+U and on the same k-points, another state, with opposed spins and no net moment, has a gap that is 0.06 eV wider.", "The electrons with a U may settle in several states, and this is the lowest that a search found in this cell."]}, "run_times": {"this_property": ["r²SCAN+U single point with electric field gradients (10 atoms, 384 k-points, spin-polarised): 25 s on 16 vCPUs (AMD EPYC).", "r²SCAN+U single point (10 atoms, 384 k-points, spin-polarised): 33 s on 16 vCPUs (AMD EPYC).", "Together these used 15 vCPU-minutes."]}}